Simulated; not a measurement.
{"formula": "InCrSe3", "space_group": "P2_1/m", "property": "altermagnetism and spin splitting", "method": {"name": "r²SCAN+rVV10", "program": "dft", "known_error": "Its classing of a given order agreed with a second analysis for all 137 antiferromagnets in our tests, so it is as sure as the calculated order and structure."}, "notes": ["In the calculated order, spins are opposed in all of the Cr–Cr pairs at 3.65 Å and in none at 3.80 Å. The real crystal's pattern can be another.", "The remaining notes are on the crystal's structure and ground state.", "Without a U, the gap in r²SCAN+rVV10 of a compound with moments on an open d shell can be several times too narrow.", "r²SCAN+rVV10 can choose the wrong magnetic order, or give one to a crystal that really has none."], "caution": "The crystal's structure or ground state is in some doubt; see the notes after the results.", "values": {"is_altermagnet": false, "largest_spin_moment_within_a_sphere_μB": 2.92}, "structure": {"cell": {"a": 6.71, "b": 3.798, "c": 9.084, "beta": 89.42}, "sites": [["In", "2e", 0.0905, 0.25, 0.2735], ["Cr", "2e", 0.4185, 0.25, 0.6616], ["Se", "2e", 0.1233, 0.25, 0.8373], ["Se", "2e", 0.4536, 0.25, 0.1804], ["Se", "2e", 0.7362, 0.25, 0.4994]], "relaxed_in": "r²SCAN+rVV10", "starting_structure": "a calculated one from the Alexandria database"}, "ground_state": {"method": "r²SCAN+rVV10", "program": "dft", "energy_above_hull_meV_per_atom": 46, "magnetic_order": "antiferromagnetic"}, "notes_on_the_results": {"notes": ["It isn't an altermagnet, since a translation takes one spin's atoms to the other's, which makes the two spins' bands the same at every k-point. None of the orders that were searched is one.", "The remaining notes are on the crystal's structure and ground state.", "Another structure of this formula, one built by analogy with a form of GaCrSe₃, in space group Pnma, lies 15 meV per atom below the crystal."]}}